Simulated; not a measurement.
{"title": "On amorphous SiO₂ with 4.1 F per nm², AlH(CH₃)₂ hands one H to one Si atom, and leaves with one of the surface's halogen atoms", "sort": "barrier of a ligand exchange", "process": "A model of a step in thermal atomic layer etching. Materials and reagents are varied systematically, so this pair needn't be a known or workable etch.", "equation": "F* + AlH(CH₃)₂ → H* + AlF(CH₃)₂", "notation": "A star marks what is bound to the surface. Each gas is the one written molecule, though some would condense or form dimers, as those of Al and Ga do strongly.", "surface": "amorphous SiO₂ with 4.1 F per nm². The reacting atom is one of the top Si atoms, chosen for its bonds to F. It starts with 3 O and 1 F as neighbours, of which 1 F is terminal. Only paths that hand the ligand to that atom were searched.", "series": [{"series": "On fluorides and fluorinated surfaces, AlH(CH₃)₂ hands one H to a metal atom, and leaves with one of the surface's halogen atoms", "what_changes": "the surface", "here": "amorphous SiO₂ with 4.1 F per nm²"}, {"series": "On amorphous SiO₂ with 4.1 F per nm², Al(CH₃)₂L hands one L to one Si atom, and leaves with one of the surface's halogen atoms", "what_changes": "the ligand L", "here": "H"}], "method": {"slab": "The slab was cut from a glass that the learned potential PET-MAD-S 1.6 quenched from the melt, and that r²SCAN+rVV10 relaxed to zero stress. Its lower part is held, and the cut bonds there are capped with H or OH. That potential chose which silanols to condense, and annealed the top, and r²SCAN+rVV10 then chose among several forms. F took the place of every silanol's OH, and one Si bears two. A search with that potential then led to a lower form of its top, which DFT confirmed and relaxed. For this record DFT relaxed all but the 43 held atoms of the slab's 95 (Si₂₉H₆O₅₄F₆), in a periodic cell of 12.05 by 12.04 Å at 91° (1.45 nm²) that is 27.5 Å high.", "dft": "Plane-wave PAW DFT, with a cutoff of 570 eV (around which the plane waves fade out), the Γ point alone, Gaussian smearing of 0.02 eV and a dipole correction. Each gas is one molecule in a box, at the same cutoff. Structures were converged on r²SCAN+rVV10's own forces, to 0.03 eV/Å unless a doubt says otherwise, by our optimiser, in which a learned potential only chooses the next point. Each energy is then a single point with a search for lower electronic states, magnetic ones included. The values in HSE06-D3(BJ), rev-vdW-DF2, RPBE and ωB97M-V are such single points on r²SCAN+rVV10's structures, and not those methods' own minima or saddles. RPBE has no dispersion term, so can put a state that dispersion binds, as it does a large adsorbed molecule, far too high.", "search": "Paths were searched with the potential PET-MAD (PET-MAD-S 1.6, learned from r²SCAN without spin), with D3(BJ) added. From 1 choice of reacting atoms it relaxed 224 poses with the bonds half made, tried to climb from 39 of them to saddles, and drove the bonds from 20 other starts, and found 23 paths, repeats included. 3 of the lowest paths were then tried in DFT. The record gives one that runs downhill from the gas if there is one, and otherwise the lowest, preferring those without side reactions. Each saddle has a negative curvature in DFT, and was followed down on both sides. A lower path, or another reaction altogether, may exist. Any barrier between the gas and the path's start wasn't searched for in DFT. Where a path's products lie above its saddle, it was ranked mostly by their energy in the potential.", "clusters": "A value “on a cluster” is the slab's in ωB97M-V, plus the named method's less ωB97M-V's on C2H13AlF2O3Si2, which is cut from each structure around the reacting atoms, with H on its 6 cut bonds. A gas is its own cluster. Those runs are the DFT code's, all-electron and scalar-relativistic, with the functionals in x2c-TZVPPall with added diffuse functions, and with no counterpoise correction. CCSD(T) is on restricted Hartree–Fock orbitals, with a frozen core and frozen natural orbitals, in x2c-TZVPPall, and MP2 adds the step to x2c-QZVPPall with diffuse functions, without extrapolating. Whatever the cluster leaves out, such as most of a molecule's binding by dispersion, stays the hybrid's. As a test of the cut, the change from r²SCAN+rVV10 to ωB97M-V in the barrier differs by 0.01 eV between cluster and slab, or 2% of that value.", "zero_point_terms": "They are harmonic, from the vibrations of 15 atoms at and around the reacting bonds, with all the others held.", "warnings": "The optimiser's points go through the program's interface for dynamics, which can warn of a trajectory's energy whenever the search jumps to an unrelated structure. A real change of electronic state at a given structure shows against its single point, and is then listed as a doubt."}, "known_errors": ["This sort missed our check against the temperatures at which chlorosilanes begin to exchange Cl for F on fluoride powders, which tests only an order. Over 14 cases, the path's highest point over the free reagent in r²SCAN+rVV10 put 16 of 22 like pairs (73%) in the measured order, where the mark was 75% and chance gives 50%. No other reagent or sort of surface was tested. Si(CH₃)₄, which doesn't react, lay above SiCl₄ on 5 of the 5 fluorides that have both values, where the mark was 5 of 6. No single step's measured barrier was found.", "A search with twice the effort and another seed led DFT to a highest saddle or a product over 0.1 eV lower in 8 of 28 repeated cases (by up to 1.19 eV), and to another sort of outcome in 3. On bare oxides alone, it found a lower one in 4 of 7. A finer k-mesh changed 14 cases' energies by 0.003 eV on average (0.4% of their mean size), and by at most 0.01.", "Molecules and crystals passed our check of the changes between like cases, against measured or tabulated enthalpies, which include the vibrations that these energies lack. r²SCAN+rVV10's mean errors, with their shares of the enthalpies' mean size, were 0.17 eV (5%) for 19 sublimations of halides, 0.10 eV (9%) for 13 gaseous dimers and adducts, 0.31 eV (33%) for 9 gas reactions that each exchange two to four F for Cl (half of it from InF₃ alone) and 0.33 eV (35%) for 4 reactions that form gaseous acetylacetonates. In the first two groups its values mostly lie above the enthalpies. On r²SCAN+rVV10's structures the four shares were 4, 8, 50 and 52% in HSE06-D3(BJ); 11, 10, 39 and 46% in rev-vdW-DF2; 43, 42, 41 and 53% in RPBE; 4, 5, 35 and 24% in ωB97M-V.", "Energies are electronic ones, extrapolated to no smearing, with no zero-point, thermal or entropy terms and no spin–orbit coupling. They hold for this slab and coverage, and the slab's size wasn't varied for this case.", "No deeper bound state was searched for in this case."], "reacting_bonds": {"site_and_mechanism": "Al goes to a terminal F of the same Si atom", "bonds_to_form": ["H97–Si75", "Al96–F90"], "bonds_to_break": ["Al96–H97"], "bonds_free_to_break_or_stay": ["F90–Si75"]}, "outcome": "One saddle was found on the path.", "values": [{"quantity": "barrier", "definition": "The energy of the saddle less that of the adsorbed complex. The path itself starts 0.05 eV above the latter, and no barrier between those two was calculated.", "eV": {"CCSD(T) on a cluster": 0.53, "HSE06-D3(BJ)": 0.4, "rev-vdW-DF2": 0.34, "RPBE": 0.12, "ωB97M-V": 0.47}, "zero_point_term_to_add_eV": {"r²SCAN+rVV10": 0.05}}, {"quantity": "saddle's energy from the gas", "definition": "The energy of the saddle less that of the reactants apart. It's negative where the saddle lies below the gas's level.", "eV": {"r²SCAN+rVV10": -0.32, "CCSD(T) on a cluster": -0.16, "HSE06-D3(BJ)": -0.32, "rev-vdW-DF2": -0.23, "RPBE": 0.18, "ωB97M-V": -0.24}, "agreement": "The slab's 4 methods with dispersion agree on the sign, and span 0.09 eV, or 28% of r²SCAN+rVV10's value. RPBE, without dispersion, has the opposite sign to r²SCAN+rVV10.", "zero_point_term_to_add_eV": {"r²SCAN+rVV10": 0.1}}, {"quantity": "reverse barrier", "definition": "The energy of the saddle less that of the path's end.", "eV": {"r²SCAN+rVV10": 0.45, "CCSD(T) on a cluster": 0.56, "HSE06-D3(BJ)": 0.45, "rev-vdW-DF2": 0.5, "RPBE": 0.6, "ωB97M-V": 0.53}, "agreement": "The slab's 4 methods with dispersion span 0.08 eV, or 18% of r²SCAN+rVV10's value.", "zero_point_term_to_add_eV": {"r²SCAN+rVV10": 0.02}}, {"quantity": "largest rise", "definition": "Each method's own largest rise from one state to a later one, between the reactants and the products, among the states that it calculated. In r²SCAN+rVV10 it's from the adsorbed complex to the saddle.", "eV": {"CCSD(T) on a cluster": 0.53, "HSE06-D3(BJ)": 0.4, "rev-vdW-DF2": 0.34, "RPBE": 0.18, "ωB97M-V": 0.47}, "zero_point_term_to_add_eV": {"r²SCAN+rVV10": 0.05}}, {"quantity": "adsorption energy", "definition": "The energy of the adsorbed complex less that of the reactants apart. It's negative where the gas binds. That state is a chemically bound adduct, with Al96–F91 formed. Only places near the reacting sites were searched.", "eV": {"r²SCAN+rVV10": -0.7, "CCSD(T) on a cluster": -0.7, "HSE06-D3(BJ)": -0.71, "rev-vdW-DF2": -0.57, "RPBE": 0.05, "ωB97M-V": -0.7}, "agreement": "The slab's 4 methods with dispersion agree on the sign, and span 0.14 eV, or 20% of r²SCAN+rVV10's value. RPBE, without dispersion, has the opposite sign to r²SCAN+rVV10.", "zero_point_term_to_add_eV": {"r²SCAN+rVV10": 0.05}}, {"quantity": "reaction energy", "definition": "The energy of the products apart less that of the reactants apart. It's negative where the step releases energy. The surface after was relaxed from this path's end, and may not be in its lowest form.", "eV": {"r²SCAN+rVV10": -0.5, "CCSD(T) on a cluster": -0.5, "HSE06-D3(BJ)": -0.51, "rev-vdW-DF2": -0.57, "RPBE": -0.6, "ωB97M-V": -0.51}, "agreement": "The slab's 4 methods with dispersion agree on the sign, and span 0.07 eV, or 14% of r²SCAN+rVV10's value. RPBE, without dispersion, has the same sign as r²SCAN+rVV10.", "zero_point_term_to_add_eV": {"r²SCAN+rVV10": 0.05}}, {"quantity": "reaction energy before anything leaves", "definition": "The energy of the path's end less that of the reactants apart.", "eV": {"r²SCAN+rVV10": -0.77, "CCSD(T) on a cluster": -0.72, "HSE06-D3(BJ)": -0.76, "rev-vdW-DF2": -0.73, "RPBE": -0.43, "ωB97M-V": -0.76}, "agreement": "The slab's 4 methods with dispersion agree on the sign, and span 0.04 eV, or 5% of r²SCAN+rVV10's value. RPBE, without dispersion, has the same sign as r²SCAN+rVV10.", "zero_point_term_to_add_eV": {"r²SCAN+rVV10": 0.08}}, {"quantity": "desorption energy of what leaves", "definition": "The energy of the products apart less that of the path's end. It includes the surface's relaxation afterwards, and no barrier to it was searched for.", "eV": {"r²SCAN+rVV10": 0.28, "CCSD(T) on a cluster": 0.22, "HSE06-D3(BJ)": 0.25, "rev-vdW-DF2": 0.16, "RPBE": -0.18, "ωB97M-V": 0.25}, "agreement": "The slab's 4 methods with dispersion agree on the sign, and span 0.12 eV, or 43% of r²SCAN+rVV10's value. RPBE, without dispersion, has the opposite sign to r²SCAN+rVV10.", "zero_point_term_to_add_eV": {"r²SCAN+rVV10": -0.02}}], "rate_constants": {"about": "log₁₀ of rates in s⁻¹ over one saddle at one site, by harmonic transition-state theory. Each takes its method's energies, and r²SCAN+rVV10's quantum vibrations of the atoms that the zero-point terms cover, with those under 50 cm⁻¹ raised to that. The spread is that of the methods with dispersion. It isn't the whole error, since tunnelling, other paths, anharmonic motion and the other atoms' entropy are left out. None is given where a barrier is too low for the theory, or from a molecule that the method binds by under 3kT. They haven't been checked against measurements, and aren't rates of growth or etching.", "tables": [{"of": "From the gas over the saddle. It's for a free site and an ideal gas at 1 Torr, and holds while adsorbed molecules mostly desorb again. None is given where they would mostly fill the site.", "rates": [{"celsius": 150, "log10_per_second": {"r²SCAN+rVV10": 2.7, "CCSD(T) on a cluster": 0.8, "HSE06-D3(BJ)": 2.6, "rev-vdW-DF2": 1.6, "RPBE": -3.2, "ωB97M-V": 1.7}, "spread_in_decades": 1.9}, {"celsius": 250, "log10_per_second": {"r²SCAN+rVV10": 2.3, "CCSD(T) on a cluster": 0.7, "HSE06-D3(BJ)": 2.2, "rev-vdW-DF2": 1.3, "RPBE": -2.6, "ωB97M-V": 1.4}, "spread_in_decades": 1.6}, {"celsius": 350, "log10_per_second": {"r²SCAN+rVV10": 2.0, "CCSD(T) on a cluster": 0.7, "HSE06-D3(BJ)": 1.9, "rev-vdW-DF2": 1.2, "RPBE": -2.1, "ωB97M-V": 1.3}, "spread_in_decades": 1.3}]}, {"of": "From the adsorbed complex over the saddle. The molecule can desorb instead, so this doesn't rank gases by how readily they react.", "rates": [{"celsius": 150, "log10_per_second": {"r²SCAN+rVV10": 6.5, "CCSD(T) on a cluster": 4.7, "HSE06-D3(BJ)": 6.3, "rev-vdW-DF2": 6.9, "RPBE": null, "ωB97M-V": 5.4}, "spread_in_decades": 2.2}, {"celsius": 250, "log10_per_second": {"r²SCAN+rVV10": 7.4, "CCSD(T) on a cluster": 5.9, "HSE06-D3(BJ)": 7.2, "rev-vdW-DF2": 7.8, "RPBE": null, "ωB97M-V": 6.6}, "spread_in_decades": 1.9}, {"celsius": 350, "log10_per_second": {"r²SCAN+rVV10": 8.1, "CCSD(T) on a cluster": 6.8, "HSE06-D3(BJ)": 7.9, "rev-vdW-DF2": 8.3, "RPBE": null, "ωB97M-V": 7.3}, "spread_in_decades": 1.5}]}, {"of": "Backwards from the path's end over the saddle. The molecule can desorb instead, so this doesn't rank gases by how readily they react.", "rates": [{"celsius": 150, "log10_per_second": {"r²SCAN+rVV10": 5.3, "CCSD(T) on a cluster": 4.0, "HSE06-D3(BJ)": 5.4, "rev-vdW-DF2": 4.7, "RPBE": null, "ωB97M-V": 4.4}, "spread_in_decades": 1.4}, {"celsius": 250, "log10_per_second": {"r²SCAN+rVV10": 6.4, "CCSD(T) on a cluster": 5.3, "HSE06-D3(BJ)": 6.4, "rev-vdW-DF2": null, "RPBE": null, "ωB97M-V": 5.6}}, {"celsius": 350, "log10_per_second": {"r²SCAN+rVV10": 7.0, "CCSD(T) on a cluster": 6.2, "HSE06-D3(BJ)": 7.1, "rev-vdW-DF2": null, "RPBE": null, "ωB97M-V": 6.4}}]}]}, "notes": ["The bond Al96–F90 is already made at the path's start, so the reagent is chemically bound there, and any barrier to that bond's forming is unknown."], "states": {"about": "All of these are r²SCAN+rVV10's, unless a key names another method. An atom's number is its place in the cell, and a bonded neighbour is any atom within about 1.3 times the sum of the covalent radii, which at a saddle can be a mere contact. Energies count from the surface before the step, with any arriving gas far away. An imaginary wavenumber is from DFT's curvature along a direction that the optimiser's model gave, so its size is a lower limit. Stiff vibrations are the harmonic ones above 1300 cm⁻¹, of the atoms around the reacting bonds alone. A slab's gap and edges are those of the whole thin slab at its k-points, surface states and underside included, so they aren't the material's own. Where a molecule has no bound empty level, its LUMO is a state of its box. The dipole is the whole cell's, and is positive where its positive end is on top.", "in_order": [{"state": "the surface before the step", "is": "a minimum", "lengths_Å": {"F90–Si75": 1.56}, "bonded_neighbours_Å": {"Si75": "F90 1.56, O89 1.61, O80 1.61, O73 1.61", "F90": "Si75 1.56"}, "bader_charges_e": {"Si75": 3.37, "F90": -0.85}, "gap_eV": {"r²SCAN+rVV10": 6.57, "HSE06-D3(BJ)": 7.71}, "band_edges_from_the_vacuum_eV": {"r²SCAN+rVV10": {"highest_filled": -9.01, "lowest_empty": -2.44}, "HSE06-D3(BJ)": {"highest_filled": -9.99, "lowest_empty": -2.28}}, "dipole_e_Å": -1.03}, {"state": "the arriving gas", "is": "a molecule of AlC₂H₇", "lengths_Å": {"Al96–H97": 1.59}, "bonded_neighbours_Å": {"Al96": "H97 1.59, C102 1.95, C98 1.95", "H97": "Al96 1.59"}, "bader_charges_e": {"Al96": 2.32, "H97": -0.77}, "homo_lumo_gap_eV": {"r²SCAN+rVV10": 5.52, "HSE06-D3(BJ)": 6.16}}, {"state": "the adsorbed complex", "is": "a minimum off the path, the lowest that was found with the gas whole, which may lie at another site", "energy_eV": -0.7, "lengths_Å": {"Al96–H97": 1.61, "Al96–F91": 2.1, "Al96–Si71": 3.43}, "bonded_neighbours_Å": {"Si71": "O66 1.60, O65 1.61, O78 1.61, F91 1.61", "F91": "Si71 1.61, Al96 2.10", "Al96": "H97 1.61, C98 1.95, C102 1.96, F91 2.10", "H97": "Al96 1.61"}, "bader_charges_e": {"Si71": 3.37, "F91": -0.9, "Al96": 2.37, "H97": -0.77, "sum over the atoms from the gas": 0.05}, "gap_eV": {"r²SCAN+rVV10": 4.24, "HSE06-D3(BJ)": 5.02}, "dipole_e_Å": -1.08, "other_bonds_since_the_reactants": "F91–Al96 formed"}, {"state": "the path's start", "is": "a minimum", "energy_eV": -0.65, "lengths_Å": {"H97–Si75": 2.88, "Al96–F90": 2.23, "Al96–H97": 1.62, "F90–Si75": 1.61}}, {"state": "the saddle", "is": "a saddle", "energy_eV": -0.32, "lengths_Å": {"H97–Si75": 1.62, "Al96–F90": 1.83, "Al96–H97": 1.76, "F90–Si75": 1.82}, "angles_deg": {"Al96–H97–Si75": 109, "F90–Si75–H97": 78, "H97–Al96–F90": 74, "Si75–F90–Al96": 98}, "imaginary_wavenumber_per_cm": 38, "bonded_neighbours_Å": {"Si75": "H97 1.62, O73 1.63, O80 1.64, O89 1.65, F90 1.82", "F90": "Si75 1.82, Al96 1.83", "Al96": "H97 1.76, F90 1.83, C102 1.93, C98 1.94", "H97": "Si75 1.62, Al96 1.76"}, "bader_charges_e": {"Si75": 3.31, "F90": -0.91, "Al96": 2.4, "H97": -0.77}, "gap_eV": {"r²SCAN+rVV10": 5.23, "HSE06-D3(BJ)": 6.05}, "dipole_e_Å": -0.6}, {"state": "the path's end", "is": "a minimum", "energy_eV": -0.77, "lengths_Å": {"H97–Si75": 1.48, "Al96–F90": 1.67, "Al96–H97": 2.44, "F90–Si75": 3.27}, "bonded_neighbours_Å": {"Si75": "H97 1.48, O73 1.61, O80 1.62, O89 1.62", "F90": "Al96 1.67", "Al96": "F90 1.67, C102 1.93, C98 1.94", "H97": "Si75 1.48"}, "bader_charges_e": {"Si75": 3.25, "F90": -0.9, "Al96": 2.41, "H97": -0.72}, "gap_eV": {"r²SCAN+rVV10": 4.85, "HSE06-D3(BJ)": 5.68}, "dipole_e_Å": -0.67}, {"state": "the surface after the step", "is": "a minimum", "lengths_Å": {"H97–Si75": 1.46}, "stiff_vibrations_per_cm": [2340], "bonded_neighbours_Å": {"Si75": "H97 1.46, O89 1.62, O80 1.62, O73 1.63", "H97": "Si75 1.46"}, "bader_charges_e": {"Si75": 3.24, "H97": -0.69}, "gap_eV": {"r²SCAN+rVV10": 6.58, "HSE06-D3(BJ)": 7.72}, "band_edges_from_the_vacuum_eV": {"r²SCAN+rVV10": {"highest_filled": -8.78, "lowest_empty": -2.2}, "HSE06-D3(BJ)": {"highest_filled": -9.75, "lowest_empty": -2.03}}, "dipole_e_Å": -0.84}, {"state": "the leaving gas", "is": "a molecule of AlC₂H₆F", "lengths_Å": {"Al96–F90": 1.66}, "bonded_neighbours_Å": {"F90": "Al96 1.66", "Al96": "F90 1.66, C102 1.94, C98 1.94"}, "bader_charges_e": {"F90": -0.89, "Al96": 2.41}, "homo_lumo_gap_eV": {"r²SCAN+rVV10": 6.15, "HSE06-D3(BJ)": 6.68}}]}, "structures": {"about": "Positions in Å of the reacting groups and the atoms that hold them, with the vacuum along +z. The minima and saddles are r²SCAN+rVV10's. The slab is periodic in its plane, so two bonded atoms may be printed a cell apart.", "the path's start": "O73 2.77 8.63 15.14; Si75 1.74 7.45 15.46; O80 0.35 8.05 16.01; O89 1.40 6.44 14.27; F90 2.39 6.53 16.61; Al96 4.06 5.21 15.95; H97 4.17 6.14 14.63; C98 3.09 3.54 15.70; H99 2.10 3.70 15.24; H100 3.63 2.88 15.02; H101 2.93 2.98 16.63; C102 5.28 5.58 17.42; H103 5.30 6.63 17.69; H104 5.05 5.00 18.32; H105 6.31 5.31 17.14", "the saddle": "O73 2.80 8.62 15.17; Si75 1.86 7.36 15.60; O80 0.38 7.99 15.95; O89 1.41 6.45 14.30; F90 2.09 7.32 17.40; Al96 3.21 5.87 17.47; H97 3.01 6.24 15.76; C98 2.17 4.28 17.80; H99 1.19 4.30 17.31; H100 2.69 3.38 17.44; H101 2.00 4.12 18.87; C102 4.98 6.35 18.08; H103 5.27 7.36 17.80; H104 5.05 6.27 19.17; H105 5.73 5.66 17.67", "the path's end": "O73 2.60 8.72 14.90; Si75 1.72 7.49 15.48; O80 0.27 8.04 15.97; O89 1.50 6.37 14.34; F90 3.50 9.36 17.49; Al96 3.44 8.03 18.50; H97 2.39 6.86 16.64; C98 1.82 7.83 19.54; H99 0.96 8.28 19.04; H100 1.59 6.78 19.73; H101 1.92 8.31 20.51; C102 5.04 6.94 18.58; H103 5.91 7.48 18.21; H104 5.25 6.59 19.59; H105 4.93 6.04 17.95"}, "notes_on_the_results": {"doubts": ["This is one patch of 1.5 nm² of one glass, whose sites differ from each other and from other patches'. It has strained small rings, and hollows about 5 Å deep. Its highest filled level lies at its back."]}, "run_times": ["search for a molecule's low forms with the learned potential OrbMol-v2, 2 runs (10 atoms): 14 to 18 s each on 8 vCPUs (AMD EPYC, Intel Xeon).", "search for the step's paths with the learned potential PET-MAD and D3(BJ) (105 atoms): 4,987 s on 16 vCPUs (AMD EPYC).", "r²SCAN+rVV10 relaxation, with the learned potential PET-MAD choosing the steps, 8 runs (95 to 105 atoms): 51 to 124 s each on 16 vCPUs (AMD EPYC, Intel Xeon).", "r²SCAN+rVV10 single point, with a search for lower electronic states, 11 runs (95 to 105 atoms): 70 to 203 s each on 16 vCPUs (AMD EPYC, AMD EPYC 9755, Intel Xeon, Intel Xeon 6975P-C).", "r²SCAN+rVV10 relaxation of a molecule in the DFT code, with the learned potential PET-MAD choosing the steps, 3 runs (10 atoms): 21 to 30 s each on 8 vCPUs (AMD EPYC).", "r²SCAN+rVV10 single point of a molecule in the DFT code, with a search for lower electronic states, 5 runs (10 atoms): 26 to 62 s each on 8 vCPUs (AMD EPYC).", "r²SCAN+rVV10 search for saddles and their ends in the DFT code, with the learned potential PET-MAD choosing the steps (105 atoms): 683 s on 16 vCPUs (AMD EPYC).", "rev-vdW-DF2 single point of a molecule in the DFT code, with a search for lower electronic states, 4 runs (10 atoms): 22 to 37 s each on 8 vCPUs (AMD EPYC).", "RPBE single point of a molecule in the DFT code, with a search for lower electronic states, 4 runs (10 atoms): 12 to 24 s each on 8 vCPUs (AMD EPYC, AMD EPYC 9755).", "HSE06-D3(BJ) single point of a molecule in the DFT code, with a search for lower electronic states, 4 runs (10 atoms): 26 to 67 s each on 8 vCPUs (AMD EPYC, Intel Xeon).", "ωB97M-V single point of a molecule in the DFT code, with a search for lower electronic states, 3 runs (10 atoms): 65 to 128 s each on 8 vCPUs (AMD EPYC).", "rev-vdW-DF2 single point, with a search for lower electronic states, 3 runs (95 atoms): 32 to 52 s each on 16 vCPUs (AMD EPYC).", "RPBE single point, with a search for lower electronic states, 3 runs (95 atoms): 28 to 50 s each on 16 vCPUs (AMD EPYC, Intel Xeon).", "HSE06-D3(BJ) single point, with a search for lower electronic states, 2 runs (95 atoms): 13 s each on one H200.", "ωB97M-V single point, with a search for lower electronic states, 2 runs (95 atoms): 22 to 24 s each on one H200.", "rev-vdW-DF2 single points on 4 structures in the DFT code, with a search for lower electronic states (105 atoms): 132 s on 16 vCPUs (AMD EPYC).", "RPBE single points on 4 structures in the DFT code, with a search for lower electronic states (105 atoms): 290 s on 16 vCPUs (Intel Xeon).", "HSE06-D3(BJ) single points on 4 structures in the DFT code, with a search for lower electronic states (105 atoms): 53 s on one H100.", "ωB97M-V single points on 4 structures in the DFT code, with a search for lower electronic states (105 atoms): 101 s on one H100.", "r²SCAN+rVV10 force constants by finite differences in the DFT code, 5 runs (95 to 105 atoms): 213 to 1,513 s each on 16 vCPUs (AMD EPYC, Intel Xeon, Intel Xeon 6975P-C).", "r²SCAN+rVV10 force constants by finite differences in the DFT code, 2 runs (10 atoms): 221 to 249 s each on 8 vCPUs (AMD EPYC).", "search for bound states with the learned potential PET-MAD and D3(BJ) (105 atoms): 380 s on 16 vCPUs (AMD EPYC).", "search for low forms with the learned potential PET-MAD and D3(BJ) (95 atoms): 1,303 s on 16 vCPUs (AMD EPYC).", "HSE06-D3(BJ) single point, with a search for lower electronic states (95 atoms): 13 s on one H100.", "ωB97M-V single point, with a search for lower electronic states (95 atoms): 25 s on one H100.", "r²SCAN+rVV10 relaxation of a molecule in the DFT code, with the learned potential OrbMol-v2 choosing the steps, 2 runs (10 atoms): 28 to 42 s each on 16 vCPUs (AMD EPYC).", "a run of the DFT code that needed more memory (10 atoms): 49 s on 8 vCPUs (AMD EPYC).", "ωB97M-V single point of a molecule in the DFT code, with a search for lower electronic states (10 atoms): 19 s on one H200.", "single points of a molecule or a capped cluster in HSE06-D3(BJ), ωB97M-V, r²SCAN+rVV10, in a triple-zeta basis, in the DFT code, 7 runs (10 to 23 atoms): 7 to 25 s each on 8 vCPUs (AMD EPYC, AMD EPYC 9755, Intel Xeon).", "CCSD(T) of a molecule or a capped cluster in a triple-zeta basis, with MP2 in a quadruple-zeta one, in the DFT code, 2 runs (13 atoms): 17 to 46 s each on 16 vCPUs (AMD EPYC, Intel Xeon).", "CCSD(T) of a molecule or a capped cluster in a triple-zeta basis, with MP2 in a quadruple-zeta one, in the DFT code, 2 runs (10 atoms): 20 to 22 s each on 8 vCPUs (AMD EPYC, Intel Xeon).", "CCSD(T) of a molecule or a capped cluster in a triple-zeta basis, with MP2 in a quadruple-zeta one, in the DFT code, 3 runs (23 atoms): 57 to 71 s each on 32 vCPUs (AMD EPYC, Intel Xeon)."]}